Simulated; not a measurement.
{"formula": "CsS2O4", "space_group": "P2_1/c", "property": "elastic stiffness", "method": {"name": "r²SCAN, from the stresses under strains of about 1% with the atoms relaxed, at 0 K", "program": "dft", "known_error": "In our tests of r²SCAN on semiconductors and insulators without moments, the bulk modulus was typically 6% from the measured one (167 crystals), and the shear modulus 4%, mostly too high (57)."}, "notes": ["The constants are the independent ones, in Voigt's notation, with x along a and y in the plane of a and b.", "The first three moduli are a polycrystal's, as Hill's means of Reuss's and Voigt's bounds, and they give the sound speeds and the Debye temperature. The hydrostatic bulk modulus is a single crystal's, in the limit of zero pressure. The minimum conductivity is Cahill's estimate of what vibrations alone would carry in the same solid fully disordered, at high temperature, and isn't the crystal's.", "An elastically stable crystal can still have unstable vibrations.", "The remaining notes are on the crystal's structure and ground state.", "The gap in r²SCAN is typically 20 to 30% too narrow, by our tests."], "structure": {"cell": {"a": 9.663, "b": 15.575, "c": 7.679, "beta": 98.3}, "sites": [["Cs", "4e", 0.0879, 0.1008, 0.2183], ["Cs", "4e", 0.4096, 0.6009, 0.1625], ["S", "4e", 0.0407, 0.6328, 0.8358], ["S", "4e", 0.2086, 0.7033, 0.7497], ["S", "4e", 0.3214, 0.1751, 0.7254], ["S", "4e", 0.3157, 0.6058, 0.6275], ["O", "4e", 0.0254, 0.0848, 0.8154], ["O", "4e", 0.0456, 0.2024, 0.6108], ["O", "4e", 0.1042, 0.5796, 0.9811], ["O", "4e", 0.2245, 0.576, 0.4725], ["O", "4e", 0.3396, 0.1139, 0.5886], ["O", "4e", 0.3488, 0.2362, 0.1859], ["O", "4e", 0.3528, 0.5392, 0.7591], ["O", "4e", 0.4351, 0.6556, 0.5849]], "relaxed_in": "r²SCAN", "starting_structure": "a calculated one from the Materials Project"}, "values": {"bulk_modulus_GPa": 13.4, "shear_modulus_GPa": 6.5, "young_modulus_GPa": 16.8, "poisson_ratio": 0.29, "elastically_stable": true, "elastic_constants_GPa": {"C11": 28.7, "C12": 8.8, "C13": 9.5, "C22": 20.9, "C23": 5.4, "C33": 26.2, "C44": 4.1, "C55": 6.4, "C66": 7.3, "C15": 3.2, "C25": 0.4, "C35": -1.0, "C46": 1.5}, "density_g_per_cm3": 3.03, "hydrostatic_bulk_modulus_GPa": 13.2, "bulk_modulus_bounds_GPa": [13.2, 13.7], "shear_modulus_bounds_GPa": [6.0, 7.0], "universal_anisotropy_index": 0.89, "bulk_over_shear_modulus": 2.06, "young_moduli_along_x_y_z_GPa": [21.1, 17.9, 22.1], "linear_compressibilities_along_x_y_z_per_TPa": [16.8, 34.5, 24.7], "longitudinal_sound_speed_km_per_s": 2.7, "transverse_sound_speed_km_per_s": 1.47, "mean_sound_speed_km_per_s": 1.64, "debye_temperature_K": 178, "minimum_lattice_thermal_conductivity_W_per_m_K": 0.42}, "ground_state": {"method": "r²SCAN", "program": "dft", "energy_above_hull_meV_per_atom": 35, "magnetic_order": "none"}, "run_times": {"this_property": ["r²SCAN relaxation in a fixed cell for the elastic constants, 9 runs (56 atoms, 24 k-points): from 63 s (10 steps) to 4.7 min (9 steps) on 16 vCPUs, summing to 17 min."]}}